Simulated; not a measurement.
{"formula": "Au6ZnSb", "space_group": "C2/m", "property": "relaxed structure and formation energy", "method": {"name": "r²SCAN", "program": "dft", "known_error": "On alloys and other crystals with few anions or none in our tests, it missed measured formation enthalpies by 0.05 eV per atom and volumes by 1.5% on average. Its competing phases and elements may have used any of our builds. Put on one zero, their energies agreed within 0.13 meV per atom in nine of ten, but about one magnetic run in fifty ended in another state."}, "notes": ["DFT took every step of the relaxation. No distortion of lower symmetry was looked for, except any that an order of spins or orbitals brings, so the crystal may be unstable against one.", "The values with spin–orbit coupling rest on a further run, with no atom moved. All the others leave it out.", "The hull is built from a list of measured and predicted phases of these elements, in the same method. Most of those were relaxed by a learned potential and then loosely by DFT, which in a few left the potential's cell as it was.", "In our tests the cohesive energies of 22 transition metals missed by 0.4 eV per atom on average, and a compound carries its elements' errors in proportion.", "The states at the Fermi level are averaged over about 0.1 eV.", "A label such as Au1 counts that element's sites, in the structure's order.", "The formation energy is relative to fcc Au, hcp Zn and rhombohedral Sb.", "Our list of phases has no other structure of this formula, so none was compared."], "caution": "Some of these results are doubtful; see the notes after them.", "structure": {"cell": {"a": 7.344, "b": 7.166, "c": 6.635, "beta": 121.89}, "sites": [["Au", "4i", 0.2808, 0, 0.4672], ["Au", "8j", 0.1016, 0.2166, 0.7504], ["Zn", "2a", 0, 0, 0], ["Sb", "2b", 0, 0.5, 0]], "relaxed_in": "r²SCAN", "before_relaxation": {"source": "a calculated one from the Alexandria database", "space_group": "C2/m", "cell": {"a": 6.314, "b": 8.217, "c": 6.455, "beta": 116.5}, "sites": [["Au", "4i", 0.248, 0, 0.4741], ["Au", "8j", 0.1182, 0.2409, 0.7503], ["Zn", "2a", 0, 0, 0], ["Sb", "2b", 0, 0.5, 0]]}}, "values": {"formation_energy_eV_per_atom": -0.007, "energy_above_hull_meV_per_atom": 79, "cohesive_energy_eV_per_atom": 3.08, "band_gap_eV": 0.0, "states_at_fermi_level_per_eV_per_atom": 0.29, "unenhanced_sommerfeld_coefficient_mJ_per_K2_per_mol_of_atoms": 0.69, "density_g_per_cm3": 15.33, "volume_Å3_per_atom": 18.53, "magnetic_order": "none", "formation_energy_with_spin_orbit_eV_per_atom": -0.002, "band_gap_with_spin_orbit_eV": 0.0, "states_at_fermi_level_with_spin_orbit_per_eV_per_atom": 0.3, "dimensions_of_bonding": 3, "is_polar": false, "nearest_neighbours_Å": {"Au–Zn": 2.65, "Au–Sb": 2.93}, "neighbours": {"Au1": "1 Zn at 2.67 Å, 9 Au at 2.85 to 3.21 Å and 1 Sb at 3.01 Å", "Au2": "2 Zn at 2.65 and 3.21 Å, 7 Au at 2.83 to 3.21 Å and 2 Sb at 2.93 and 2.95 Å", "Zn": "10 Au (4 at 2.65, 2 at 2.67 and 4 at 3.21 Å)", "Sb": "10 Au (4 at 2.93, 4 at 2.95 and 2 at 3.01 Å)"}, "shortest_distances_of_other_pairs_Å": {"Zn–Sb": 3.58}, "lowest_mixture_of_other_formulas": [{"formula": "Au3Zn", "space_group": "Cmce", "share_of_atoms": 0.5, "formation_energy_eV_per_atom": -0.149, "structure_is_from": "the Materials Project"}, {"formula": "Au", "share_of_atoms": 0.312}, {"formula": "AuSb2", "space_group": "Pa-3", "share_of_atoms": 0.188, "formation_energy_eV_per_atom": -0.059, "structure_is_from": "the Materials Project"}], "energy_above_that_mixture_meV_per_atom": 79}, "notes_on_the_results": {"notes": ["The crystal's relaxation moved far from the starting structure.", "No lower state came from starting with parallel spins."]}, "run_times": {"relaxation_and_ground_state": ["The learned potential PET-MAD, first guess at the structure, which DFT may not use (8 atoms): 19 s on 4 vCPUs (AMD EPYC).", "r²SCAN single point, 8 runs (8 atoms): from 10 s (245 k-points, light settings) to 22 s (245 k-points, spin-polarised, light settings) on 4 vCPUs (AMD EPYC), summing to 2.2 min.", "r²SCAN single point, 2 runs (8 atoms, 600 k-points): 12 s each on 16 vCPUs (AMD EPYC).", "r²SCAN relaxation, 4 runs (8 atoms): from 14 s (256 k-points, 6 steps) to 25 s (600 k-points, 6 steps) on 16 vCPUs (AMD EPYC), summing to 77 s.", "r²SCAN relaxation, 2 runs (8 atoms): 17 s (96 k-points, 7 steps) and 18 s (100 k-points, 6 steps) on 4 vCPUs (AMD EPYC).", "r²SCAN single point with band energies (8 atoms, 320 k-points, bands at 403 k-points): 19 s on 16 vCPUs (AMD EPYC).", "r²SCAN single point with density of states (8 atoms, 128 k-points, 1,024-point k-mesh for the density of states): 12 s on 16 vCPUs (AMD EPYC).", "r²SCAN+SOC single point with density of states (8 atoms, 128 k-points, 1,024-point k-mesh for the density of states): 36 s on 16 vCPUs (AMD EPYC).", "Together these used 57 vCPU-minutes."]}}